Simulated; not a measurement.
{"formula": "SrCa2Zn2", "space_group": "Cmmm", "property": "electric field gradients and quadrupole couplings", "method": {"name": "r²SCAN", "program": "dft", "known_error": "In our tests on 74 crystals, 83 quadrupole couplings of various elements lay typically 10% from the measured ones, and within 25% four times in five, though small ones can be far off."}, "notes": ["The gradients are for atoms at rest. Vzz is the tensor's principal value of largest size. A coupling is the size of eQVzz/h, for the isotope's tabulated quadrupole moment Q (Stone, IAEA, INDC(NDS)-0833, 2021)."], "caution": "Some of these results are doubtful; see the notes after them.", "values": {"sites": {"Sr": {"Vzz_1e21_V_per_m2": -2.32, "asymmetry": 0.41, "isotope": "87Sr", "quadrupole_coupling_size_MHz": 17.1, "highest_NQR_line_MHz": 2.81}, "Ca": {"Vzz_1e21_V_per_m2": 1.38, "asymmetry": 0.08, "isotope": "43Ca", "quadrupole_coupling_size_MHz": 1.37, "highest_NQR_line_MHz": 0.293}, "Zn": {"Vzz_1e21_V_per_m2": -3.06, "asymmetry": 0.46, "Vzz_axis": "along a", "isotope": "67Zn", "quadrupole_coupling_size_MHz": 9.04, "highest_NQR_line_MHz": 2.61}}}, "structure": {"cell": {"a": 4.402, "b": 16.538, "c": 4.371}, "sites": [["Sr", "2a", 0, 0, 0], ["Ca", "4j", 0, 0.3439, 0.5], ["Zn", "4i", 0, 0.2079, 0]], "relaxed_in": "r²SCAN", "starting_structure": "a calculated one from the Alexandria database"}, "ground_state": {"method": "r²SCAN", "program": "dft", "energy_above_hull_meV_per_atom": 11, "magnetic_order": "none"}, "notes_on_the_results": {"notes": ["At Sr and Ca, a coarser mesh of k-points may change the gradient by up to a quarter, or by 0.04 × 10²¹ V/m² where it is small."]}, "run_times": {"this_property": ["r²SCAN single point with electric field gradients (5 atoms, 2,688 k-points): 11 s on 16 vCPUs (AMD EPYC).", "r²SCAN single point with electric field gradients (5 atoms, 1,188 k-points): 18 s on 4 vCPUs (AMD EPYC).", "Together these used 4.1 vCPU-minutes."]}}